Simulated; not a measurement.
{"formula": "KNaCa2Cl6", "space_group": "R3", "property": "band gap", "method": {"name": "HSE06, without phonons or spin–orbit coupling, but for the values that name the coupling", "program": "dft"}, "structure": {"cell": {"a": 7.173, "c": 18.578}, "sites": [["K", "3a", 0, 0, 0], ["Na", "3a", 0, 0, 0.4828], ["Ca", "3a", 0, 0, 0.2788], ["Ca", "3a", 0, 0, 0.7851], ["Cl", "9b", 0.0124, 0.3709, 0.5395], ["Cl", "9b", 0.0177, 0.6044, 0.0418]], "relaxed_in": "r²SCAN+rVV10", "starting_structure": "a calculated one from the Alexandria database"}, "values": {"band_gap_eV": 6.88, "gap_type": "direct", "valence_top_at": "Γ", "conduction_bottom_at": "Γ", "least_direct_gap_eV": 6.88, "band_gap_with_spin_orbit_eV": 6.85}, "ground_state": {"method": "r²SCAN+rVV10", "program": "dft", "energy_above_hull_meV_per_atom": 31, "band_gap_eV": 6.13, "magnetic_order": "none"}, "notes_on_the_results": {"notes": ["The gap with spin–orbit coupling is HSE06's, less the 0.03 eV that the coupling takes from the gap in r²SCAN on this structure."], "on_the_method": {"known_error": "In our tests on 19 halides to which it gave over 6 eV, HSE06 was 2 eV narrower than the measured gap on average."}}, "run_times": {"this_property": ["HSE06 single point with band energies (10 atoms, 25 k-points, bands at 3 k-points): 22 s on 16 vCPUs (Intel Xeon).", "r²SCAN single point, 2 runs (10 atoms): 5 s (50 k-points) and 9 s (162 k-points) on 4 vCPUs (AMD EPYC).", "r²SCAN single point with band energies, 2 runs (10 atoms, 50 k-points): 5 s (bands at 3 k-points) and 20 s (bands at 40 k-points) on 4 vCPUs.", "r²SCAN+SOC single point with band energies (10 atoms, 50 k-points, with a search for the band edges over many further k-points): 34 s on 16 vCPUs (Intel Xeon).", "Together these used 18 vCPU-minutes.", "Of these, the runs added for a study of the band edges with spin–orbit coupling (methods run: r²SCAN, r²SCAN+SOC) used 12 vCPU-minutes.", "A calculation may also rest on runs that weren't added for it."]}}